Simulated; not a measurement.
{"reaction": "TaF4I → TaF4 + I", "what": "Loss of I from tetrafluoroiodotantalum as a radical, in the gas", "about": "Each species is calculated as one uncharged molecule in vacuum, in its lowest form found, whatever its form in a real solid, liquid or vapour. Molecules are chosen to fill series, and some have never been made.", "series": ["Loss of X from TaF4X as a radical, in the gas", "Loss of I from TaIZ4 as a radical, in the gas"], "method": {"program": "The DFT code, in Gaussian basis sets, with all electrons and scalar relativity (X2C).", "structures": "Shapes, conformers and spins were searched with the learned potential OrbMol-v2. The lowest few of each spin were then relaxed in PBE0-D3(BJ), which also gave the harmonic vibrations. That used x2c-TZVPPall on C and H, and the energies' basis on other atoms.", "energies": "Single points on those structures, each with a search for lower electronic states, in x2c-TZVPPall (quadruple zeta from K on) with added diffuse functions, and with no counterpoise correction. Open shells are unrestricted, and so is a singlet where that lowers it. Each species has the spin that is lowest in ωB97M-V, which is the main method. ωB97M(2) is a double hybrid. Its second-order term can fail badly for a partly filled d shell, above all in the first row.", "CCSD(T)": "On restricted Hartree–Fock orbitals, in x2c-TZVPPall, plus MP2's change on going to x2c-QZVPPall with added diffuse functions. Hf to Hg instead have cc-pwCVTZ-PP and cc-pwCVQZ-PP, with core potentials. The valence is correlated, with any shells just under it, and the rest is frozen. It isn't extrapolated to a complete basis.", "thermal_terms": "An ideal gas at 1 bar, of rigid rotors with PBE0-D3(BJ)'s unscaled harmonic vibrations. The entropy of modes under about 100 cm⁻¹ is damped by Grimme's formula. Only one conformer counts, so entropies and free energies of floppy molecules are rough. All the methods share these terms, and the spin–orbit shift.", "charges_and_bond_orders": "Intrinsic charges and spin populations come from the DFT code's own form of intrinsic atomic orbitals, and bond orders are Wiberg–Mayer indices in similar orbitals.", "spin_orbit_coupling": "Its shift is that of self-consistent two-component PBE0, in a triple-zeta basis with spin–orbit core potentials on heavy atoms. A light degenerate radical has its first-order lowering instead, and a free F, Cl or Br atom has its hydride's shift plus that lowering (an atom's from the DFT code's built-in PBE atom)."}, "check_against_measurements": "On 30 measured transition metals' bond enthalpies (nearly all to F, Cl or methyl, and none of them to Zr or Hf), ωB97M-V is off by a mean of 18 kJ/mol (4.8%), and passes the marks that were set beforehand. Its changes between like molecules are 23% off, and 47 of the 49 clear ones have the right sign. The other methods' mean errors are PBE0-D3(BJ) 3.7%, r²SCAN-D4 6.2%, ωB97M(2) 5.3%, CCSD(T) 3.8% on 25. CCSD(T)'s leaves out 1 case with a free Cu atom or opposed spins, withheld by a rule made after this check showed that such values can be far off.", "check_of_the_search": "Of 139 random reactions that were searched again, with 2.5 times the effort and other random starts, 0 of 263 species and 2 of 32 saddles came out over 4 kJ/mol lower. The largest fall in a barrier was 41 kJ/mol (13%). The reaction enthalpies moved by a mean of 0.1 kJ/mol (0.04%). That leaves out 1 whose repeat hadn't ended.", "products_less_reactants": {"enthalpy_at_298_K_kJ_per_mol": {"ωB97M-V": 245.2, "PBE0-D3(BJ)": 260.5, "r²SCAN-D4": 269.3, "ωB97M(2)": 266.4, "CCSD(T)": 265.1}, "agreement": "The 5 values agree on its sign. They span 24 kJ/mol, or 10% of ωB97M-V's.", "its_parts_kJ_per_mol": {"ωB97M-V electronic energy": 278.5, "spin–orbit shift": -31.3, "PBE0-D3(BJ) zero-point energy": -3.4, "heating to 298 K": 1.5}, "PBE0-D3(BJ)_entropy_at_298_K_J_per_mol_K": 132, "ωB97M-V_Gibbs_energy_at_1_bar_kJ_per_mol": {"298 K": 206, "500 K": 178, "700 K": 150}, "D3(BJ)_dispersion's_part_of_PBE0's_value_kJ_per_mol": 7.2}, "the_broken_bond_in_PBE0-D3(BJ)": {"ligand": "I", "distances_Å": {"Ta–I": 2.63}, "bond_order": 1.16, "relaxed_force_constant_N_per_m": 179, "ligand's_intrinsic_charge_e": -0.18, "ligand's_Bader_charge_e": -0.39, "electronic_energy_to_part_the_unrelaxed_fragments_kJ_per_mol": 354, "their_relaxation_afterwards_kJ_per_mol": {"the rest": -61, "the ligand": 0}}, "ceilings_on_the_rate": {"method": "A rough ceiling, as no path was searched: the equilibrium constant, times the rate at which the two products would rejoin if every collision of hard spheres 5 Å across did so, and at most kT/h. A barrier to rejoining, a change of spin or the need to line up makes the real rate lower, perhaps by powers of ten. It's the forward rate alone, in the high-pressure limit, so a small molecule at a reactor's pressure can be far slower, and a surface far faster. The rates aren't checked against measurements, and an error of 10 kJ/mol changes one 8-fold at 300 °C. The methods share their entropies, whose error can be tenfold too, and isn't in the spread.", "200 °C": {"log10_of_the_rate_per_s": {"ωB97M-V": -10.4, "PBE0-D3(BJ)": -12.1, "r²SCAN-D4": -13.1, "ωB97M(2)": -12.8, "CCSD(T)": -12.6}, "spread_across_methods_in_powers_of_ten": 2.7, "in_ωB97M-V": {"set_by": "the products' parting", "ΔH_kJ_per_mol": 245, "log10_of_the_prefactor_of_exp(−ΔH/RT)_per_s": 16.6}}, "300 °C": {"log10_of_the_rate_per_s": {"ωB97M-V": -5.7, "PBE0-D3(BJ)": -7.1, "r²SCAN-D4": -7.9, "ωB97M(2)": -7.6, "CCSD(T)": -7.5}, "spread_across_methods_in_powers_of_ten": 2.2, "in_ωB97M-V": {"set_by": "the products' parting", "ΔH_kJ_per_mol": 244, "log10_of_the_prefactor_of_exp(−ΔH/RT)_per_s": 16.6}}, "400 °C": {"log10_of_the_rate_per_s": {"ωB97M-V": -2.4, "PBE0-D3(BJ)": -3.6, "r²SCAN-D4": -4.3, "ωB97M(2)": -4.0, "CCSD(T)": -3.9}, "spread_across_methods_in_powers_of_ten": 1.9, "in_ωB97M-V": {"set_by": "the products' parting", "ΔH_kJ_per_mol": 244, "log10_of_the_prefactor_of_exp(−ΔH/RT)_per_s": 16.5}}}, "species": [{"species": "TaF4I", "name": "tetrafluoroiodotantalum", "formula": "F4ITa", "spin": "singlet", "starts_relaxed": {"by the learned potential": 16, "by DFT, until clearly higher": 4}, "in_PBE0-D3(BJ)": {"bonds_to_the_centre": [{"ligand": "F", "count": 2, "distances_Å": {"Ta–F": 1.841}, "bond_order": 0.87, "relaxed_force_constant_N_per_m": 470, "ligand's_intrinsic_charge_e": -0.43}, {"ligand": "F", "count": 2, "distances_Å": {"Ta–F": 1.871}, "bond_order": 0.81, "relaxed_force_constant_N_per_m": 446, "ligand's_intrinsic_charge_e": -0.47}, {"ligand": "I", "count": 1, "distances_Å": {"Ta–I": 2.63}, "bond_order": 1.16, "relaxed_force_constant_N_per_m": 179, "ligand's_intrinsic_charge_e": -0.18}], "angles_degrees": {"F–Ta–F": [88, 127, 171], "F–Ta–I": [94, 117]}, "centre's_charge_e": {"intrinsic": 1.97, "Bader": 3.0}, "dipole_moment_D": 1.39, "highest_filled_level_eV": -8.75, "orbital_gap_eV": 5.82, "zero_point_energy_kJ_per_mol": 25.1, "entropy_at_298_K_J_per_mol_K": 389, "strongest_harmonic_infrared_bands_[cm⁻¹,km/mol]": [[179, 19], [243, 43], [660, 239], [704, 157], [729, 108]], "atoms_Å": "Ta 0.000 0.000 0.000; F -1.246 -1.044 -0.865; F 1.332 -1.005 -0.846; F 0.812 1.515 -0.660; F -1.410 1.083 0.583; I 0.690 -0.751 2.424"}}, {"species": "TaF4", "name": "tantalum tetrafluoride", "formula": "F4Ta", "spin": "doublet", "⟨S²⟩_in_ωB97M-V": 0.751, "starts_relaxed": {"by the learned potential": 16, "by DFT, until clearly higher": 5}, "in_PBE0-D3(BJ)": {"bonds_to_the_centre": [{"ligand": "F", "count": 4, "distances_Å": {"Ta–F": 1.857}, "bond_order": 0.85, "relaxed_force_constant_N_per_m": 473, "ligand's_intrinsic_charge_e": -0.47}], "angles_degrees": {"F–Ta–F": [97, 140]}, "centre's_charge_e": {"intrinsic": 1.87, "Bader": 2.7}, "centre's_intrinsic_spin_population": 0.96, "dipole_moment_D": 0.0, "highest_filled_level_eV": -6.6, "orbital_gap_eV": 3.92, "zero_point_energy_kJ_per_mol": 21.7, "entropy_at_298_K_J_per_mol_K": 340, "strongest_harmonic_infrared_bands_[cm⁻¹,km/mol]": [[161, 44], [672, 56], [682, 401]], "atoms_Å": "Ta 0.000 0.000 0.000; F 0.083 1.720 -0.693; F -1.391 0.309 1.191; F 1.829 -0.321 0.011; F -0.521 -1.708 -0.510"}}, {"species": "I", "name": "iodine atom", "formula": "I", "smiles": "[I]", "spin": "doublet", "⟨S²⟩_in_ωB97M-V": 0.753}], "run_times": ["search over shapes, conformers and spins, with the learned potential OrbMol-v2, 2 runs (5 to 6 atoms): 13 to 16 s each on 4 vCPUs (AMD EPYC, Intel Xeon).", "PBE0-D3(BJ) relaxations and vibrations, in the DFT code, 3 runs (1 to 6 atoms): 6 to 1,023 s each on 4 vCPUs (AMD EPYC).", "single points in four functionals, with PBE0's charges and bond orders, in the DFT code, 3 runs (1 to 6 atoms): 7 to 161 s each on 4 vCPUs (AMD EPYC).", "PBE0 single points without and with spin–orbit coupling, in the DFT code, 3 runs (1 to 6 atoms): 4 to 18 s each on 4 vCPUs (AMD EPYC).", "CCSD(T) in a triple-zeta basis, and MP2 in a quadruple-zeta one, in the DFT code (6 atoms): 86 s on 16 vCPUs (AMD EPYC).", "CCSD(T) in a triple-zeta basis, and MP2 in a quadruple-zeta one, in the DFT code (5 atoms): 168 s on 8 vCPUs (AMD EPYC).", "CCSD(T) in a triple-zeta basis, and MP2 in a quadruple-zeta one, in the DFT code (1 atoms): 5 s on 4 vCPUs (AMD EPYC).", "PBE0-D3(BJ) single points of the two unrelaxed fragments, in the DFT code (5 atoms): 20 s on 4 vCPUs (AMD EPYC)."]}